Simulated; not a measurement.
{"formula": "ZnAlF5", "space_group": "Immm", "property": "Seebeck coefficient against doping and temperature", "of": {"carriers": "holes"}, "method": {"name": "Boltzmann equation at a constant relaxation time, on r²SCAN's bands with spin–orbit coupling", "program": "The DFT code and BoltzTraP2 26.3.1", "known_error": "In our only tests with gaps over 1 eV in r²SCAN, on three oxides and TiCoSb, whose gaps reach 2.2 eV, it fell short of all 14 measured coefficients, typically by a third."}, "notes": ["BoltzTraP2 interpolated the bands from 129 k-points that symmetry leaves distinct, and misses further points near the edges by about 1 meV.", "Each mass is that of one parabolic band with as many holes and the same conductivity or Seebeck coefficient.", "While one sign of carrier conducts, the coefficient depends on how the relaxation time changes with energy, and not on its length. The second set of values has scattering in proportion to the density of states, which in doped crystals missed measurements by more, nearly always falling short, and sometimes had the wrong sign.", "Doping only moves the Fermi level in the static crystal's bands, which is crude at 10²¹ per cm³. Phonon drag and polarons are left out, and whether the crystal can be so doped or so heated isn't calculated.", "The remaining notes are on the crystal's structure and ground state.", "The gap of a halide in r²SCAN is typically 25 to 35% too narrow, by our tests."], "caution": "Some of these results are doubtful; see the notes after them.", "values": {"net_doping_per_cm3": [1e+18, 1e+19, 1e+20, 1e+21], "seebeck_coefficient_microvolt_per_K": {"300 K": [766, 568, 370, 177], "600 K": [835, 637, 439, 242], "900 K": [876, 678, 480, 283]}, "seebeck_coefficient_with_scattering_by_density_of_states_microvolt_per_K": {"300 K": [727, 528, 332, 147], "600 K": [816, 617, 420, 227], "900 K": [860, 662, 464, 268]}, "seebeck_coefficient_by_axis_microvolt_per_K": {"a": {"300 K": [776, 577, 380, 188], "600 K": [841, 642, 444, 247], "900 K": [867, 668, 470, 271]}, "b": {"300 K": [748, 550, 351, 150], "600 K": [790, 592, 393, 192], "900 K": [832, 634, 435, 238]}, "c": {"300 K": [799, 602, 410, 264], "600 K": [980, 783, 585, 389], "900 K": [1013, 815, 617, 417]}}, "conductivity_over_relaxation_time_1e18_per_ohm_m_s": {"300 K": [0.0043, 0.043, 0.43, 4.0], "600 K": [0.0032, 0.032, 0.32, 3.1], "900 K": [0.0027, 0.027, 0.27, 2.6]}, "conductivity_over_relaxation_time_by_axis_1e18_per_ohm_m_s": {"a": {"300 K": [0.0081, 0.081, 0.8, 7.6], "600 K": [0.0065, 0.065, 0.65, 6.2], "900 K": [0.0054, 0.054, 0.54, 5.2]}, "b": {"300 K": [0.0046, 0.046, 0.46, 4.1], "600 K": [0.0026, 0.026, 0.26, 2.3], "900 K": [0.0018, 0.018, 0.17, 1.6]}, "c": {"300 K": [0.00033, 0.0033, 0.033, 0.29], "600 K": [0.00057, 0.0057, 0.058, 0.62], "900 K": [0.00095, 0.0095, 0.095, 1.0]}}, "fermi_level_below_the_valence_band_top_eV": {"300 K": [-0.17, -0.11, -0.05, 0.01], "600 K": [-0.4, -0.28, -0.16, -0.04], "900 K": [-0.64, -0.47, -0.29, -0.1]}, "conductivity_mass_in_electron_masses": {"300 K": [6.5, 6.5, 6.5, 7.1], "600 K": [8.7, 8.7, 8.8, 9.2], "900 K": [10, 10, 10, 11]}, "seebeck_mass_in_electron_masses": {"300 K": [8.3, 8.3, 8.2, 7.8], "600 K": [7.1, 7.1, 7.0, 6.9], "900 K": [6.5, 6.5, 6.5, 6.4]}, "highest_power_factor_over_relaxation_time_1e10_W_per_m_K2_s": {"300 K": 12, "600 K": 18, "900 K": 21}, "doping_at_that_power_factor_per_cm3": {"300 K": 1e+21, "600 K": 1e+21, "900 K": 1e+21}, "seebeck_coefficient_at_that_power_factor_microvolt_per_K": {"300 K": 177, "600 K": 242, "900 K": 283}, "gap_of_these_bands_eV": 6.15}, "structure": {"cell": {"a": 3.538, "b": 6.165, "c": 7.375}, "sites": [["Zn", "2a", 0, 0, 0], ["Al", "2c", 0.5, 0.5, 0], ["F", "2d", 0.5, 0, 0.5], ["F", "4h", 0, 0.2946, 0.5], ["F", "4i", 0, 0, 0.2572]], "relaxed_in": "r²SCAN", "starting_structure": "a calculated one, made by putting other elements into a structure from the Materials Project or the Crystallography Open Database and relaxing it with the learned potential PET-OMat"}, "ground_state": {"method": "r²SCAN", "program": "dft", "energy_above_hull_meV_per_atom": 43, "magnetic_order": "none"}, "notes_on_the_results": {"notes": ["The holes are so heavy that they may hop rather than move in bands, which the calculation assumes.", "The bands have a gap of 6.15 eV, against a gap of 6.16 eV without spin–orbit coupling.", "Within 0.3 eV of their top, the valence bands have maxima at the zone-boundary point k = (0.5, 0.5, 0) (2 valleys). Here k is in the reciprocal axes of the conventional cell. Valleys with a barrier of under 15 meV between them count as one.", "The values without an axis are for grains of all orientations side by side. It can conduct under 5% as well along c as it does at best, so the coefficient there is of little use.", "The highest power factor is sought among the dopings of 10¹⁷ to 10²¹ per cm³ that give the coefficient the carriers' own sign, and leave the Fermi level within 0.5 eV of the gap. At 300, 600 and 900 K it is still rising at one of those limits."]}, "run_times": {"this_property": ["r²SCAN+SOC single point with band energies, 2 runs (7 atoms, 144 k-points): 10 s (bands at 98 k-points) and 11 s (bands at 67 k-points) on 16 vCPUs (Intel Xeon).", "r²SCAN+SOC single point with band energies (7 atoms, 144 k-points, bands at 4 k-points): 14 s on 4 vCPUs (Intel Xeon).", "BoltzTraP2, band interpolation and Boltzmann transport (7 atoms, 8 bands, 129 irreducible k-points): 8 s on 4 vCPUs (AMD EPYC).", "BoltzTraP2, band interpolation and search for valleys (7 atoms, 8 bands, 129 irreducible k-points): 4 s on 4 vCPUs (AMD EPYC).", "Together these used 7.3 vCPU-minutes."]}}